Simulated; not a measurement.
{"material": "amorphous Zr₅₇Nb₄₃ oxide", "family": "optical oxide films and glasses", "design": {"base": "Zr", "second": "Nb", "second_percent": 43, "third": null, "third_percent": 0, "fourth": null, "fourth_percent": 0}, "nominal_atomic_percent": {"Nb": 13.37, "O": 68.9, "Zr": 17.73}, "method": "One cell of this glass, which learned potentials quenched from the melt and DFT then relaxed. One cell's values scatter about the glass's. Springs kept the hot anions from pairing. So fast a quench leaves more disorder than a real glass has, and the composition may really crystallise or unmix. VASP then calculated the cells in r²SCAN+rVV10 at one k-point, without spin. A cell counts as relaxed if no force is over 0.15 eV/Å. A learned potential proposes how the ions follow a strain or a field, and directions in which it slides are pinned. That can leave one cell's modulus a fifth too high. The moduli are Voigt's averages, an upper bound. Neighbours are counted within 1.32 times the cation's usual distance to its three nearest anions, and their means are over the cations. The mean bond length averages each kind of bond's median. The formation energy is from the elements' crystals and molecules, whose runs had their own cutoff and k-meshes, with no correction. The electrons' responses are plain r²SCAN's. The spectrum is of independent electrons on a finer mesh, with the empty bands raised by HSE06's shift. Tauc's line is fitted where α is 30,000 to 200,000 per cm, and no gap is given where it ends well below the cells' lowest transitions. The index is at 633 nm, from ε∞ in a finite field, with that spectrum's dispersion.", "check_against_measurements": {"summary": "Against measurements on dense films and bulk glasses of oxides and oxynitrides, this method's mean error, and its root-mean-square error in a change, were: density 1% low and 5% (45 cases); Young's modulus 18% low and 21% (29 cases); index 1% high and 3% (34 cases); dielectric constant κ 3% low and 37% (76 cases); Tauc gap 13% low and 23% (31 cases, and 1 with no value). Over amorphous materials of all sorts, they were 1% high and 2% for 50 bond lengths, and 1% high and 13% for 53 coordination numbers. No formation energy or thermal conductivity was compared.", "properties": {"density": {"bar": "met", "least_change_taken_as_resolved": "12%"}, "Young's modulus": {"bar": "missed, with an error in a change of 21% (23% among films), against a bar of 11% and 64% for predicting no change", "least_change_taken_as_resolved": "26%"}, "refractive index": {"bar": "missed, with an error in a change of 4.1% among films, against a bar of 3.5% and 19% for predicting no change", "least_change_taken_as_resolved": "7%"}, "dielectric constant κ": {"bar": "missed, with an error in a change of 37% (45% among films), against a bar of 15% and 90% for predicting no change", "least_change_taken_as_resolved": "57%"}, "Tauc gap": {"bar": "missed, with an error in a change of 23%, against a bar of 9% and 39% for predicting no change", "least_change_taken_as_resolved": "26%"}, "mean bond length": {"bar": "missed, with an error in a change of 2.7% among films, against a bar of 2% and 22% for predicting no change", "least_change_taken_as_resolved": "4%"}, "mean coordination number": {"bar": "missed, with an error in a change of 13% (15% among films), against a bar of 10% and 69% for predicting no change", "least_change_taken_as_resolved": "17%"}}}, "known_limit": "In the comparison with measurements, five of nine films with much La or Zr had a calculated κ of 1.6 to 1.8 times the measured one, though two of LaLuO₃ had a third too little. So a rise in κ that comes from adding either may not be real.", "atoms_in_the_cell": {"Nb": 14, "O": 71, "Zr": 18}, "density_g_per_cm3": 5.292, "youngs_modulus_gpa": 148.553, "mean_coordination": 6.406, "mean_bond_length_angstrom": 2.088, "formation_energy_ev_per_atom": -3.293, "static_dielectric_constant": 23.475, "refractive_index": 2.271, "tauc_gap_ev": 4.361, "bulk_modulus_gpa": 127.659, "shear_modulus_gpa": 56.871, "electronic_dielectric_constant": 4.924, "hse06_gap_between_levels_at_gamma_ev": 4.208, "failures": [], "structure_from_the_learned_potential": {"cubic_cell_side_angstrom": 10.878, "positions_angstrom": {"Nb": [[8.502, 5.835, 4.254], [4.926, 0.132, 10.271], [7.238, 10.221, 1.307], [2.557, 8.054, 2.336], [3.441, 8.679, 7.587], [1.536, 7.221, 9.899], [3.264, 0.924, 1.959], [2.388, 0.494, 5.067], [8.466, 0.532, 7.046], [2.348, 2.687, 7.484], [8.249, 4.682, 7.762], [1.3, 1.355, 10.173], [5.342, 3.796, 9.319], [0.649, 5.649, 3.239]], "O": [[0.855, 0.505, 1.235], [6.7, 0.805, 0.085], [3.054, 0.461, 10.841], [1.059, 7.695, 3.43], [10.309, 0.279, 7.24], [8.8, 3.818, 9.432], [6.307, 2.945, 4.097], [9.892, 4.437, 7.048], [3.998, 3.604, 7.731], [1.018, 10.189, 4.955], [8.701, 10.656, 4.965], [7.479, 5.751, 6.127], [4.895, 0.137, 1.477], [0.109, 10.86, 9.767], [8.604, 7.68, 4.938], [8.52, 9.384, 7.431], [5.769, 5.574, 9.183], [4.137, 0.288, 3.992], [6.609, 1.033, 5.749], [6.606, 3.504, 7.589], [4.866, 5.156, 1.767], [2.104, 2.512, 0.998], [8.937, 0.373, 0.856], [2.244, 1.038, 8.514], [8.582, 6.421, 8.323], [4.707, 4.655, 5.309], [8.818, 3.943, 4.387], [10.795, 8.119, 6.466], [2.0, 5.835, 4.864], [0.309, 4.388, 1.569], [3.307, 9.93, 6.278], [7.145, 0.478, 2.945], [6.465, 3.385, 10.846], [6.298, 9.019, 5.656], [6.433, 8.959, 2.747], [6.684, 6.87, 0.482], [9.544, 5.898, 0.038], [1.189, 3.115, 9.189], [4.109, 7.484, 3.687], [1.22, 1.786, 6.008], [4.133, 7.689, 1.032], [2.51, 7.129, 6.826], [4.457, 9.528, 9.021], [8.93, 2.186, 6.127], [8.127, 1.165, 8.73], [6.952, 5.634, 3.135], [5.086, 1.581, 9.197], [6.036, 9.381, 0.007], [1.738, 5.535, 10.741], [2.007, 1.444, 3.406], [4.308, 2.665, 2.072], [1.322, 8.242, 0.684], [6.86, 8.017, 8.883], [3.803, 4.002, 10.282], [8.055, 2.803, 1.924], [8.492, 8.834, 0.806], [3.659, 1.795, 6.13], [10.225, 8.409, 9.855], [2.693, 9.84, 2.427], [10.151, 1.797, 3.808], [0.919, 3.754, 3.768], [10.398, 2.465, 0.136], [1.685, 8.841, 8.552], [10.486, 5.599, 5.023], [9.719, 6.237, 2.822], [2.334, 5.917, 2.283], [1.399, 4.138, 6.709], [4.904, 7.484, 7.004], [0.477, 6.163, 8.696], [3.329, 7.156, 9.36], [10.157, 9.499, 2.701]], "Zr": [[6.184, 3.64, 2.198], [10.595, 9.385, 8.06], [8.422, 7.322, 10.255], [5.686, 7.092, 2.256], [8.141, 1.85, 4.138], [10.774, 4.479, 10.379], [0.295, 2.364, 2.207], [5.366, 2.907, 6.004], [5.265, 7.55, 9.994], [0.719, 6.197, 6.611], [5.973, 10.384, 4.355], [7.237, 7.774, 6.857], [8.251, 2.162, 10.74], [10.044, 9.235, 4.601], [3.833, 6.366, 5.39], [10.656, 3.278, 5.428], [10.447, 9.775, 0.764], [3.078, 4.346, 1.204]]}}, "structure_relaxed_by_dft": {"cubic_cell_side_angstrom": 10.857, "positions_angstrom": {"Nb": [[8.499, 5.821, 4.241], [4.924, 0.144, 10.24], [7.214, 10.22, 1.303], [2.548, 8.069, 2.363], [3.435, 8.655, 7.564], [1.488, 7.26, 9.875], [3.307, 0.948, 1.976], [2.408, 0.484, 5.046], [8.387, 0.518, 7.028], [2.349, 2.673, 7.487], [8.26, 4.604, 7.712], [1.296, 1.34, 10.168], [5.308, 3.796, 9.302], [0.653, 5.654, 3.229]], "O": [[0.829, 0.499, 1.23], [6.656, 0.856, 0.125], [3.061, 0.459, 10.846], [1.041, 7.712, 3.454], [10.247, 0.305, 7.216], [8.823, 3.783, 9.372], [6.305, 2.937, 4.085], [9.934, 4.448, 7.014], [4.008, 3.592, 7.698], [0.999, 10.191, 4.966], [8.67, 10.634, 4.972], [7.479, 5.71, 6.089], [4.908, 0.075, 1.48], [0.083, 10.845, 9.741], [8.579, 7.66, 4.921], [8.488, 9.368, 7.444], [5.661, 5.588, 9.183], [4.161, 0.342, 3.97], [6.593, 1.011, 5.758], [6.589, 3.501, 7.575], [4.829, 5.146, 1.751], [2.108, 2.492, 1.014], [8.901, 0.373, 0.837], [2.265, 1.014, 8.518], [8.522, 6.336, 8.315], [4.688, 4.625, 5.261], [8.826, 3.931, 4.356], [10.765, 8.099, 6.464], [1.983, 5.85, 4.854], [0.398, 4.388, 1.554], [3.33, 9.877, 6.207], [7.148, 0.472, 2.942], [6.485, 3.427, 10.804], [6.301, 9.003, 5.674], [6.431, 8.934, 2.729], [6.655, 6.864, 0.483], [9.505, 5.854, 0.047], [1.195, 3.092, 9.168], [4.101, 7.49, 3.699], [1.231, 1.765, 6.034], [4.114, 7.708, 1.042], [2.508, 7.086, 6.849], [4.458, 9.527, 8.969], [8.874, 2.219, 6.145], [8.074, 1.152, 8.726], [6.941, 5.611, 3.116], [5.084, 1.591, 9.159], [6.052, 9.388, 10.817], [1.757, 5.571, 10.708], [2.013, 1.455, 3.405], [4.336, 2.643, 2.063], [1.327, 8.264, 0.698], [6.851, 7.988, 8.87], [3.759, 3.91, 10.268], [8.061, 2.792, 1.927], [8.469, 8.814, 0.781], [3.65, 1.765, 6.124], [10.244, 8.35, 9.831], [2.685, 9.856, 2.49], [10.153, 1.766, 3.821], [0.911, 3.751, 3.775], [10.394, 2.47, 0.135], [1.669, 8.855, 8.503], [10.452, 5.603, 4.999], [9.715, 6.234, 2.787], [2.334, 5.951, 2.283], [1.445, 4.132, 6.686], [4.906, 7.439, 6.993], [0.455, 6.14, 8.693], [3.297, 7.217, 9.347], [10.109, 9.49, 2.695]], "Zr": [[6.198, 3.649, 2.187], [10.554, 9.398, 8.038], [8.385, 7.292, 10.242], [5.654, 7.063, 2.257], [8.143, 1.854, 4.127], [10.775, 4.488, 10.346], [0.296, 2.353, 2.21], [5.355, 2.881, 5.98], [5.23, 7.553, 9.973], [0.698, 6.176, 6.604], [5.972, 10.335, 4.337], [7.214, 7.719, 6.854], [8.245, 2.154, 10.704], [10.035, 9.212, 4.595], [3.827, 6.34, 5.392], [10.656, 3.244, 5.433], [10.414, 9.743, 0.766], [3.028, 4.357, 1.189]]}}, "run_times": ["melt and quench on the learned potential PET-MAD-S 1.6 (with VASP's single points, to correct its pressure), 5 runs (103 atoms): 8,200 to 8,566 s each on 4 vCPUs (AMD EPYC).", "r²SCAN+rVV10 relaxation in VASP, 6 runs (96 to 103 atoms): 371 to 1,684 s each on 16 vCPUs (AMD EPYC, Intel Xeon).", "r²SCAN response to a field in VASP, 4 runs (96 to 103 atoms): 1,379 to 4,146 s each on 16 vCPUs (AMD EPYC, Intel Xeon).", "r²SCAN response to a field in VASP (again, by damped steps, as the Born charges had missed their sum rule) (103 atoms): 5,649 s on 16 vCPUs (AMD EPYC).", "r²SCAN+rVV10 force constants in VASP, 4 runs (96 to 103 atoms): 750 to 791 s each on 16 vCPUs (AMD EPYC).", "r²SCAN+rVV10 elastic constants in VASP, 6 runs (96 to 103 atoms): 924 to 1,528 s each on 16 vCPUs (AMD EPYC, Intel Xeon).", "HSE06 levels in VASP, 4 runs (96 to 103 atoms): 187 to 615 s each on 16 vCPUs (AMD EPYC).", "r²SCAN optical spectrum in VASP, 4 runs (96 to 103 atoms): 682 to 1,029 s each on 16 vCPUs (AMD EPYC, Intel Xeon).", "melt and quench on the learned potential PET-MAD-S 1.6 (96 atoms): 7,180 s on 4 vCPUs (AMD EPYC)."]}